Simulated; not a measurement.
{"formula": "Ca3Zn2P4", "space_group": "C2/m", "property": "lattice thermal conductivity", "of": {"temperature_K": 300}, "method": {"name": "the phonons' Boltzmann equation with three-phonon, four-phonon and isotope scattering but none by electrons, and wave-like tunnelling between branches, on forces from r²SCAN", "program": "The DFT code, phono3py 4.13 and FourPhonon 1.3, with our own scripts for the force constants", "known_error": "In our test of r²SCAN near 300 K on 44 crystals that are bonded in three dimensions, it lay typically 13% above single crystals' measured values and 50% above polycrystals', and one in ten was off by a factor of 2. None of those was a metal or a magnet, or held hydrogen."}, "notes": ["The crystal is taken as perfectly ordered, and any mixing of its elements on one kind of site, as in a solid solution, would usually lower the conductivity, and greatly if their masses differ widely.", "The conductivity is a mean over directions, for the perfect lattice as it is at 0 K, whether or not that survives to this temperature.", "The force constants were fitted to the forces in 158 randomly displaced supercells, without the long-range forces of Born charges, which need a gap.", "In r²SCAN the crystal has no gap, or one of under 0.1 eV. Heat that electrons carry, which is most of a good metal's, is left out, and so is their scattering of phonons. In our test, InAs, InSb and black phosphorus, whose calculated gaps are under 0.1 eV, came within 13% of their measured conductivities. Cu, TiC and θ-TaN came within 15% of the lattice's part in published calculations that have that scattering, but W was 4 times as high. Al was about 2 to 3.5 times as high as published even without it. TiN, HfN, TaC and NbC, which were checked for their high values, were 4 to 9 times as high as published lattice parts.", "The strongest bonds set the cubic forces' share, which says little of a loosely held atom.", "The carriers' medians are weighted by the heat that each mode carries, and that of the free path needn't be the product of the other two. These medians follow whichever modes still carry the heat, so more scattering can raise them.", "Branches are counted from the lowest at each wavevector.", "The phonons' mesh has 1,350 wavevectors, and a listed mode's share of the heat is that of all its equivalent wavevectors together. The modes nearest Γ also stand for the longer waves that the mesh misses, so their shares, and those of the lowest frequencies, depend on the mesh.", "Tunnelling between branches is in the conductivity, and is left out of the shares of the heat and of the medians.", "An element's sites are numbered in the order in which the structure lists them.", "The heat capacity and the diffusivity too are the vibrations' alone.", "The supercells' electrons are smeared by 0.2 eV, which weakens any anomaly that comes from the Fermi surface.", "Wavevectors q are in the reciprocal axes of the conventional cell."], "caution": "The crystal's structure or ground state is in some doubt; see the notes after the results.", "structure": {"cell": {"a": 15.06, "b": 4.046, "c": 6.514, "beta": 112.95}, "sites": [["Ca", "2a", 0, 0, 0], ["Ca", "4i", 0.1421, 0, 0.571], ["Zn", "4i", 0.3286, 0, 0.0287], ["P", "4i", 0.207, 0, 0.198], ["P", "4i", 0.4933, 0, 0.3223]], "relaxed_in": "r²SCAN", "starting_structure": "a calculated one, made by putting other elements into a structure from the Materials Project or the Crystallography Open Database and relaxing it with the learned potential PET-OMat"}, "values": {"conductivity_W_per_m_K": 3.9, "conductivity_by_axis_W_per_m_K": {"a": 3.4, "b": 4.8, "c": 3.2}, "principal_conductivities_W_per_m_K": [3.1, 3.7, 4.8], "isotopically_pure_conductivity_W_per_m_K": 3.9, "conductivity_in_100_nm_grains_W_per_m_K": 2.8, "conductivity_by_axis_within_one_100_nm_grain_W_per_m_K": {"a": 2.4, "b": 3.6, "c": 2.3}, "frequency_below_which_heat_is_carried_in_100_nm_grains_cm-1": {"50%": 79, "90%": 186}, "percent_of_heat_by_the_lowest_three_branches_in_100_nm_grains": 70, "lattice_thermal_diffusivity_mm2_per_s": 2.0, "isochoric_heat_capacity_MJ_per_m3_K": 1.88, "heat_carriers": {"median_free_path_nm": 25, "median_speed_km_per_s": 3.0, "median_lifetime_ps": 7.5, "percent_of_heat_capacity_that_carries_half_the_heat": 1.1}, "frequency_below_which_heat_is_carried_cm-1": {"50%": 66, "90%": 166}, "percent_of_heat_by_frequency_cm-1": {"0 to 20": 3, "20 to 40": 23, "40 to 60": 17, "60 to 80": 20, "80 to 100": 13, "100 to 120": 6, "120 to 140": 3, "140 to 160": 3, "160 to 180": 3, "180 to 200": 3, "over 200": 5}, "percent_of_heat_by_branch": {"1": 24, "2": 25, "3": 28, "4": 2, "5": 2, "6": 1, "7 to 27": 17}, "modes_that_carry_the_most_heat": [{"branch": 3, "at": "q = (0, 1/15, 0)", "equivalent_wavevectors": 2, "frequency_cm-1": 33, "speed_km_per_s": 5.9, "lifetime_ps": 44, "percent_of_heat": 2.7}, {"branch": 3, "at": "q = (1/5, 0, 0)", "equivalent_wavevectors": 2, "frequency_cm-1": 30, "speed_km_per_s": 6.1, "lifetime_ps": 40, "percent_of_heat": 2.1}, {"branch": 3, "at": "q = (0, 0, 1/9)", "equivalent_wavevectors": 2, "frequency_cm-1": 37, "speed_km_per_s": 5.9, "lifetime_ps": 32, "percent_of_heat": 2.0}, {"branch": 3, "at": "q = (1/5, 1/15, 0)", "equivalent_wavevectors": 4, "frequency_cm-1": 43, "speed_km_per_s": 5.8, "lifetime_ps": 18, "percent_of_heat": 1.7}, {"branch": 3, "at": "q = (1/5, 0, −1/9)", "equivalent_wavevectors": 2, "frequency_cm-1": 34, "speed_km_per_s": 5.4, "lifetime_ps": 29, "percent_of_heat": 1.6}, {"branch": 1, "at": "q = (1/5, 1/15, −1/9)", "equivalent_wavevectors": 4, "frequency_cm-1": 27, "speed_km_per_s": 3.1, "lifetime_ps": 45, "percent_of_heat": 1.3}, {"branch": 2, "at": "q = (1/5, 0, 0)", "equivalent_wavevectors": 2, "frequency_cm-1": 19, "speed_km_per_s": 3.8, "lifetime_ps": 62, "percent_of_heat": 1.3}, {"branch": 2, "at": "q = (1/5, 0, −1/9)", "equivalent_wavevectors": 2, "frequency_cm-1": 22, "speed_km_per_s": 3.6, "lifetime_ps": 50, "percent_of_heat": 1.2}], "heat_capacity_weighted_anharmonic_linewidth_percent_of_frequency": 1.9, "cubic_forces_at_classical_thermal_displacements_percent_of_harmonic": 21, "four_phonon_percent_of_heat_carrying_phonons_scattering": 6, "tunnelling_percent_of_conductivity": 5}, "ground_state": {"method": "r²SCAN", "program": "dft", "energy_above_hull_meV_per_atom": 27, "magnetic_order": "none"}, "notes_on_the_results": {"notes": ["The direction of the lowest principal value lies 22° from c.", "The conductivity would be 6% higher without four-phonon scattering, and 1% lower in the relaxation-time approximation.", "Our own correction for the longest sound waves, which phono3py's mesh samples poorly, gives 10% of the conductivity.", "The grains' walls are taken to scatter every phonon. The conductivity in grains includes 0.20 W/(m K) of tunnelling, which was calculated again with the walls' scattering added to the modes' widths. The values by axis within one grain include tunnelling.", "Tunnelling isn't calculated again for the mean values without four-phonon scattering and with one isotope of each element, but is held at 0.19 W/(m K).", "By the fitted force constants, the lowest optical mode at Γ is 105 cm⁻¹, moving the atoms mostly along b, with 67% of its kinetic energy on Zn and 31% on P (22% on P1); and the lowest mode of the waves that double the cell, at the zone-boundary point q = (1, 0, 0), is 68 cm⁻¹, moving the atoms mostly along b, with 55% of its kinetic energy on Zn, 25% on P (22% on P1) and 19% on Ca (19% on Ca2). A mode can be low because its atoms are heavy, so these shares needn't show which atom is held most loosely.", "A separate calculation of its harmonic spectrum, by frozen waves, found no imaginary mode at its own wavevectors.", "The remaining notes are on the crystal's structure and ground state.", "The ground state's bands, in r²SCAN, touch or overlap only slightly, and that functional can close a real gap."]}, "run_times": {"this_property": ["Drawing of randomly displaced supercells: 2 s on 4 vCPUs (AMD EPYC).", "r²SCAN single point, 162 runs: from 9 s (27 atoms, 24 k-points) to 43 s (45 atoms, 60 k-points) on 16 vCPUs, summing to 48 min.", "phono3py and FourPhonon, phonon Boltzmann transport with three-phonon scattering and randomly sampled four-phonon processes, after a fit of force constants to given forces (9 atoms, 1,350 three-phonon q-points): 7.8 min on 16 vCPUs (AMD EPYC).", "Together these used 15 vCPU-hours."]}}